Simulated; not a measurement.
{"formula": "In2Sn2S3", "space_group": "C2/c", "property": "Bader charges", "method": {"name": "r²SCAN+rVV10, with Bader's analysis of the density", "program": "our DFT code", "known_error": "In our tests on over 100 crystals, our DFT code's and VASP's mean charges of an element differed by 0.01 e in the median, and by about 0.3 e at most, in perchlorates, where our DFT code's match a calculation with all the electrons."}, "notes": ["A Bader charge is not an oxidation state: in a salt it's usually smaller, and in an alloy it also counts how the atoms share the space.", "Our own script averages the atoms' charges, and gives any maximum of the density on a bond between two like atoms of a non-metal or metalloid to those atoms.", "Electrons between the atoms, as in an electride, count as an atom's unless the density has a maximum there.", "The values leave out spin–orbit coupling."], "caution": "The crystal's structure or ground state is in some doubt; see the notes after the results.", "structure": {"cell": {"a": 12.351, "b": 8.176, "c": 7.119, "beta": 103.54}, "sites": [["In", "8f", 0.1056, 0.1302, 0.0661], ["Sn", "8f", 0.1298, 0.3629, 0.4774], ["S", "4e", 0, 0.5757, 0.25], ["S", "8f", 0.2611, 0.4162, 0.1793]], "relaxed_in": "r²SCAN+rVV10", "starting_structure": "a calculated one from the Open Quantum Materials Database"}, "values": {"mean_charges_e": {"In": 0.63, "Sn": 0.94, "S": -1.05}, "mean_basin_volumes_Å3": {"In": 25.6, "Sn": 22.6, "S": 26.1}}, "ground_state": {"method": "r²SCAN+rVV10", "program": "our DFT code", "energy_above_hull_meV_per_atom": 131, "magnetic_order": "none"}, "notes_on_the_results": {"notes": ["The remaining notes are on the crystal's structure and ground state.", "The crystal's relaxation moved far from the starting structure.", "The ground state's bands, in r²SCAN+rVV10, touch or overlap only slightly, and that functional can close a real gap."]}, "run_times": {"this_property": ["Our DFT code, r²SCAN+rVV10 single point with Bader charges (14 atoms, 288 k-points): 18 s on 16 vCPUs (AMD EPYC)."]}}